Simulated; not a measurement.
{"formula": "CaFeV(P2O7)2", "space_group": "P1", "property": "relaxed structure and formation energy", "method": {"name": "r²SCAN+U (U = 2.5 eV on Fe and 1 eV on V)", "program": "dft", "known_error": "On oxides and halides with a U in our tests, it missed measured formation enthalpies by 0.03 eV per atom and volumes by 1% on average. Its competing phases and elements may have used any of our builds. Put on one zero, their energies agreed within 0.13 meV per atom in nine of ten, but about one magnetic run in fifty ended in another state."}, "notes": ["A learned potential took the relaxation's first steps, and DFT finished it. No distortion of lower symmetry was looked for, except any that an order of spins or orbitals brings, so the crystal may be unstable against one.", "The hull is built from a list of measured and predicted phases of these elements, in the same method. Most of those were relaxed by a learned potential and then loosely by DFT, which in a few left the potential's cell as it was.", "The energies of the metals with a U, and of O₂, F₂ and Cl₂, each have a shift that is fitted to measured formation enthalpies.", "A label such as P1 counts that element's sites, in the structure's order.", "The formation energy is relative to fcc Ca, Fe's fitted energy, V's fitted energy, black P (measured enthalpies usually start from red P or else from white P, which lies higher) and O₂'s fitted energy.", "In our tests on oxides, the gap in r²SCAN with a U missed measured ones by 0.5 eV on average, and was about as often too wide as too narrow.", "r²SCAN+U can choose the wrong magnetic order, or give one to a crystal that really has none."], "caution": "Some of these results are doubtful; see the notes after them.", "values": {"formation_energy_eV_per_atom": -2.556, "energy_above_hull_meV_per_atom": 27, "band_gap_eV": 1.15, "gap_is_direct": false, "least_direct_gap_eV": 1.18, "density_g_per_cm3": 3.09, "volume_Å3_per_atom": 12.65, "magnetic_order": "ferrimagnetic", "kind_of_order_is_decided_in_this_method": false, "net_moment_μB_per_formula_unit": 3.0, "dimensions_of_bonding": 3, "is_polar": true, "nearest_neighbours_Å": {"P–O": 1.49, "Fe–O": 1.93, "V–O": 1.96, "Ca–O": 2.23}, "neighbours": {"Ca": "7 O at 2.23 to 2.76 Å", "Fe": "6 O at 1.93 to 2.26 Å [FeO₆ octahedron, uneven bonds, angles 75 to 100°]", "V": "6 O at 1.96 to 2.18 Å [VO₆ octahedron, uneven bonds, angles 79 to 99°]", "P1, P2, P3 and P4": "4 O at 1.49 to 1.65 Å", "O1": "2 P at 1.64 and 1.65 Å (130° apart) and 1 Ca at 2.33 Å", "O2, O7, O10 and O12": "1 P at 1.49 to 1.51 Å and 1 V at 1.96 to 2.01 Å (P–O–V 133 to 141°)", "O3 and O13": "1 P at 1.51 Å and 1 Fe at 1.93 to 1.95 Å (P–O–Fe 138 to 156°)", "O4 and O8": "1 P at 1.54 to 1.55 Å, 1 Fe at 2.01 to 2.05 Å (P–O–Fe 127 to 135°) and 1 Ca at 2.33 to 2.50 Å", "O5 and O9": "1 P at 1.52 to 1.53 Å, 1 V at 2.02 to 2.18 Å and 1 Ca at 2.23 to 2.46 Å", "O6": "2 P at 1.59 Å (131° apart)", "O11": "1 P at 1.52 Å, 1 Fe at 2.26 Å and 1 Ca at 2.45 Å", "O14": "1 P at 1.53 Å, 1 Fe at 2.03 Å (P–O–Fe 134°) and 1 Ca at 2.76 Å"}, "shortest_distances_of_other_pairs_Å": {"Ca–P": 2.96, "Ca–Fe": 3.46, "Ca–V": 3.5}, "lowest_mixture_of_other_formulas": [{"formula": "CaFe2(P2O7)2", "space_group": "P-1", "share_of_atoms": 0.5, "formation_energy_eV_per_atom": -2.476, "structure_is_by_analogy": true}, {"formula": "CaV2(P2O7)2", "space_group": "P-1", "share_of_atoms": 0.5, "formation_energy_eV_per_atom": -2.69, "structure_is_by_analogy": true}], "energy_above_that_mixture_meV_per_atom": 27}, "structure": {"cell": {"a": 4.868, "b": 7.059, "c": 8.245, "alpha": 88.1, "beta": 89.58, "gamma": 69.76}, "sites": [["Ca", "1a", 0.1931, -0.0391, -0.0016], ["Fe", "1a", 0.914, 0.4518, 0.13], ["V", "1a", 0.4863, 0.8822, 0.6069], ["P", "1a", 0.0944, 0.6364, 0.7906], ["P", "1a", 0.3042, 0.6729, 0.3035], ["P", "1a", 0.4949, 0.244, 0.8979], ["P", "1a", 0.9003, 0.079, 0.3955], ["O", "1a", 0.0861, 0.9059, 0.2682], ["O", "1a", 0.0938, 0.0695, 0.5401], ["O", "1a", 0.1175, 0.5421, 0.294], ["O", "1a", 0.2999, 0.2518, 0.0471], ["O", "1a", 0.2821, 0.7714, 0.7794], ["O", "1a", 0.315, 0.4123, 0.7683], ["O", "1a", 0.4447, 0.6673, 0.4642], ["O", "1a", 0.5071, 0.6539, 0.1551], ["O", "1a", 0.5414, 0.0448, 0.8172], ["O", "1a", 0.6345, 1.0248, 0.4386], ["O", "1a", 0.7786, 0.2731, 0.9438], ["O", "1a", 0.8699, 0.6789, 0.6586], ["O", "1a", 0.8301, 0.266, 0.2866], ["O", "1a", 0.973, 0.6528, 0.9632]], "relaxed_in": "r²SCAN+U (U = 2.5 eV on Fe and 1 eV on V)", "before_relaxation": {"source": "a calculated one from the Alexandria database", "space_group": "P1", "cell": {"a": 4.992, "b": 7.052, "c": 8.381, "alpha": 88.95, "beta": 89.85, "gamma": 74.02}, "sites": [["Ca", "1a", 0, 0, 0], ["Fe", "1a", 0.8926, 0.4502, 0.13], ["V", "1a", 0.4761, 0.8865, 0.6121], ["P", "1a", 0.0634, 0.649, 0.7957], ["P", "1a", 0.3113, 0.6569, 0.3105], ["P", "1a", 0.4396, 0.2677, 0.8858], ["P", "1a", 0.9319, 0.0533, 0.387], ["O", "1a", 0.106, 0.8782, 0.2647], ["O", "1a", 0.1261, 0.0763, 0.52], ["O", "1a", 0.1359, 0.5133, 0.2886], ["O", "1a", 0.2316, 0.243, 0.0161], ["O", "1a", 0.2318, 0.8041, 0.7864], ["O", "1a", 0.2716, 0.435, 0.7622], ["O", "1a", 0.4044, 0.6655, 0.4805], ["O", "1a", 0.5388, 0.6376, 0.1835], ["O", "1a", 0.5515, 0.0757, 0.7956], ["O", "1a", 0.6794, 0.9905, 0.4422], ["O", "1a", 0.6898, 0.3252, 0.9538], ["O", "1a", 0.8284, 0.6808, 0.6772], ["O", "1a", 0.8505, 0.2198, 0.2612], ["O", "1a", 0.966, 0.6563, 0.9719]]}}, "notes_on_the_results": {"notes": ["The crystal's relaxation moved far from the starting structure.", "Through its 7 O, Ca shares edges with 1 Fe, 1 V and 3 P, and corners with 2 Fe and 2 P. Through its 6 O, Fe shares an edge with 1 Ca, and corners with 2 Ca and 6 P. Through its 6 O, V shares an edge with 1 Ca, and corners with 6 P. Through its 4 O, each P shares an edge with 0 to 1 Ca, and corners with 0 to 1 Ca, 1 to 2 Fe, 1 to 2 V and 1 P (P–O–P 130 to 131°).", "Another structure of this formula, one from the Materials Project in space group P1 too but with its atoms arranged differently, lies 8 meV per atom below the crystal. That structure has a formation energy of −2.564 eV per atom and 12.5 Å³ per atom, and is listed with 21 atoms in its primitive cell. On its own mesh of k-points, that structure's gap is 1.3 eV in r²SCAN+U (a full calculation may find another magnetic order, and a gap that differs by about 1 eV).", "The magnetic order is undecided, since the lowest states are too close to rank with confidence.", "Occupations of the d shells' natural orbitals, out of 1 for each spin, with U = 2.5 eV on Fe and 1 eV on V: Fe, majority 1.00 × 2, 0.99 × 3 and minority 0.21 × 2, 0.10, 0.09, 0.08; V, majority 0.99 × 2, 0.25, 0.18, 0.13 and minority 0.21, 0.17, 0.10, 0.06 × 2.", "The electrons with a U may settle in several states, and this is the lowest that a search found in this cell.", "The band gap is indirect, from the zone-boundary point k = (0.5, 0.5, 0.5) to the zone-boundary point k = (0, 0.5, 0). Both edges of the gap belong to the minority spin. The least direct gap within one spin lies at the zone-boundary point k = (0.5, 0, 0). Here k is in the reciprocal axes of the conventional cell."]}, "run_times": {"relaxation_and_ground_state": ["The learned potential PET-OMat, first guess at the structure, which DFT may not use (21 atoms): 18 s on 4 vCPUs (AMD EPYC).", "r²SCAN+U single point, 25 runs: from 16 s (21 atoms, 40 k-points, spin-polarised, light settings) to 92 s (42 atoms, 80 k-points, spin-polarised) on 16 vCPUs (AMD EPYC), summing to 14 min.", "r²SCAN+U single point, 3 runs (21 atoms, light settings): from 20 s to 31 s (both of those: 24 k-points, spin-polarised) on 4 vCPUs (AMD EPYC), summing to 78 s.", "r²SCAN+U search for the lowest filling of the orbitals, 2 runs (21 atoms, 12 k-points, spin-polarised, light settings): 29 s to 1.9 min each on 4 vCPUs (AMD EPYC).", "r²SCAN+U relaxation, 3 runs (21 atoms): from 25 s (40 k-points, 8 steps) to 65 s (36 k-points, spin-polarised, 12 steps) on 16 vCPUs (AMD EPYC), summing to 2.0 min.", "r²SCAN+U single point with band energies, 3 runs (21 atoms, 160 k-points, spin-polarised): from 40 s (bands at 15 k-points) to 77 s (bands at 141 k-points) on 16 vCPUs (AMD EPYC), summing to 2.9 min.", "Together these used 5.4 vCPU-hours."]}}